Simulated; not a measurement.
{"series": "Guests put into the same voids of amorphous Ru₃₇Ta₃₇N₂₆, in which only the guest changes", "guest": "K", "host": "amorphous Ru₃₇Ta₃₇N₂₆", "what": "One extra K atom, put in turn into each cell's roomiest void and the roomiest that lies 4.5 Å or more from that, and the lowest way that was found out of the place in which it comes to rest. That can be the site of a host atom, which it has pushed away. These are single hops, often uphill or with neighbours moving too, and not a path across the film.", "method": "Plane-wave PAW DFT in our DFT code, in neutral cells at the host's own lattice, with a Gaussian smearing of 0.1 eV and no vibrational terms. r²SCAN relaxed the atoms to about 0.025 eV/Å, and ran climbing-image elastic bands to 0.06, at the one k-point (¼, ¼, ¼) and without the program's default test that a top has only one unstable direction. Its energies are single points with a search for lower electronic states, on a shifted 2×2×2 mesh, with a smooth cutoff centred on 510 eV, and are extrapolated to no smearing. PBEsol and RPBE have the same structures, scaled to the host's volume in that functional, with no relaxation or search of their own, so a very low barrier can come out negative. They start from r²SCAN's state, or for a foreign guest from V to Ni afresh, with a moment on it.", "search": "The learned potential PET-MAD-S 1.6 let the guest fall, up to six times, to any lower state that it found within 2 Å or behind a barrier under 0.3 eV. It then pulled it in up to 16 directions until it rested in a well 2 Å or more away, and relaxed up to six of those paths. r²SCAN ran up to four of the lowest. From r²SCAN's start, another learned potential then made bands to up to 32 points around the guest, and r²SCAN ran up to three of the lowest. Where r²SCAN met a lower start, both searches proposed again from there, for up to six rounds in all. r²SCAN's lowest band from the last start that moves the guest 1.8 Å or more is given, with any that ends in a well preferred.", "definitions": "The solution energy is the cell's with the guest, less the host's and that of an atom of the guest's element. Where the host relaxed to a lower state once the guest was taken out, that state is the reference (host_settled_by_eV). The barrier is the path's top over its start, and the top over the element is the sum of those two. Any settling of the glass along the path counts in its top and end. Where the guest's resting place includes the chief moves of a still lower state, which the same cell reached once a guest was taken out in another run, that one is the reference (host_settled_in_another_run_by_eV). An element's reference is its crystal, relaxed in each functional: body-centred cubic K. A rate is (kT/h) exp(−barrier/kT), with that prefactor assumed, for a guest that is already at the start. It ignores the hop back, and so is no rate of diffusion. Neighbours lie within 0.45 Å of the sum of the two covalent radii. Charges and volumes are Bader's, and are null where the program warned of unstable basins at or beside the guest, and for Be, whose charges proved erratic. Moments are Hirshfeld's, and in a host that is otherwise no magnet a small one on the cell alone may be an artefact. atoms_near lists those within 3.6 Å of the guest, by their x, y and z from it in Å. band is at the one k-point, and gives each image's distance of the guest from its start in Å, and its energy in eV. Of the other bands, an unfinished one was usually stopped as too high, so its top is no saddle, and one to no well ends under 0.05 eV below its top. band's_warnings are the program's own codes. estimated_change_at_a_relaxed_volume_eV comes from the pressures and the bulk modulus, and isn't included in any value.", "lab_check": "This missed its check. It rests on three loose measurements of Cu's activation energy, with a mark of 25% on average. The last probably includes the energy of solution, and our mean top over the element is 58% under it. We found no value that we could use for amorphous Ta–N, Ta–Si–N, Ti–Si–N, W–N or a carbide. In 32 scored cases in metallic glasses the same barrier was on average 53% off, and too low in all. So these single hops' barriers and rates shouldn't be taken for those of long-range diffusion. No solution energy was checked.", "known_errors": "Sites differ, so in nitrides and carbides a case's mean solution energy has a standard error of about 0.24 eV (34% of its typical size), and its mean barrier one of 0.23 eV (18%). In other hosts those are 0.16 eV (26%) and 0.18 eV (16%). A missed path leaves a barrier too high, and a missed site leaves a solution energy too high and usually its barrier too low. A settling of the glass that no run exposed counts as binding, and leaves a solution energy too low. The later rounds of the search lowered the first round's top by over 0.1 eV in 161 of 791 voids. In 5% of hops the motion across the top is chiefly the host's, so the barrier of the guest's own step may differ. In 15 cases, a search twice as hard from another seed moved 90 solution energies by a mean of 0.24 eV (31% of their mean size): 22 down and 14 up by over 0.1 eV, and at worst by 2.0. It moved 88 barriers by a mean of 0.29 eV (22% of their mean size): 22 down and 24 up by over 0.1 eV, and at worst by 2.5. It moved those 15 cases' mean barriers by a mean of 0.16 eV (12% of their mean size). Going from the one k-point to the mesh moved 1309 barriers of voids and vacancies by a mean of 0.05 eV (5% of their mean size), and a 3×3×3 mesh then moved 16 voids' barriers by a mean of 0.02 eV (1% of their mean size). VASP's r²SCAN, on the same structures, differed from 23 barriers by a mean of 0.005 eV (0.5% of their mean size). The test of a top's order left 13 voids' barriers unchanged, 12 of them in metallic glasses. Three more, in trial cells of nitrides, gave no comparison, as the repeat found a lower start. No larger cell was tried.", "the_host": {"cells": "3 periodic cells with no surface, chosen from four or five for a low energy and no strong Bragg peak, though so small a cell can be partly ordered or demixed. Learned potentials quenched them from the melt (NEP89, under 1 GPa, at about 40 and 100 K/ps), with springs to keep hot anions from pairing. The learned PET-MAD-S 1.6 annealed each briefly and kept whichever of 540 or more local disturbances, swaps of unlike atoms among them, lowered it, and r²SCAN relaxed it to about zero stress. Such a glass can still settle further, and a deposited film can be more porous, less pure or crystalline.", "atoms_in_a_cell": {"N": 28, "Ru": 40, "Ta": 40}, "in_r²SCAN_without_spin": {"density_g_cm3": 13.24, "one_cell's_rough_bulk_modulus_GPa": 230, "states_at_the_Fermi_level_per_eV_and_atom": 0.48, "mean_Bader_charges_e": {"N": -1.59, "Ru": -0.57, "Ta": 1.68}}}, "over_the_voids": {"solution_energy_eV": {"count": 6, "mean": {"r²SCAN": 2.73, "PBEsol": 2.64, "RPBE": 2.97}, "r²SCAN's_range": [0.46, 4.0], "r²SCAN's_standard_error": 0.55, "methods'_agreement_beyond_0.05_eV": {"on_each_member's_sign": {"agree": 6, "disagree": 0}, "on_each_pair's_order": {"agree": 14, "disagree": 1}}}, "barrier_eV": {"count": 5, "mean": {"r²SCAN": 2.5, "PBEsol": 2.46, "RPBE": 2.17}, "r²SCAN's_range": [3.34], "r²SCAN's_standard_error": 0.48, "methods'_agreement_beyond_0.05_eV": {"on_each_member's_sign": {"agree": 5, "disagree": 0}, "on_each_pair's_order": {"agree": 8, "disagree": 1, "too_close_to_tell": 1}}}, "top_over_the_element_eV": {"count": 5, "mean": {"r²SCAN": 5.14, "PBEsol": 5.0, "RPBE": 5.11}, "r²SCAN's_range": [3.8, 6.74], "r²SCAN's_standard_error": 0.62, "methods'_agreement_beyond_0.05_eV": {"on_each_member's_sign": {"agree": 5, "disagree": 0}, "on_each_pair's_order": {"agree": 9, "disagree": 0, "too_close_to_tell": 1}}}}, "voids": [{"cell": 1, "took_the_site_of_a_host_atom": "Ru", "doubts": ["Some of these results are doubtful; see the notes after them."], "solution_energy_eV": {"r²SCAN": 3.7, "PBEsol": 3.37, "RPBE": 3.6}, "barrier_eV": {"r²SCAN": 2.68, "PBEsol": 2.79, "RPBE": 2.31}, "top_over_the_element_eV": {"r²SCAN": 6.38, "PBEsol": 6.16, "RPBE": 5.92}, "end_over_start_eV": {"r²SCAN": 2.12, "PBEsol": 2.2, "RPBE": 1.79}, "log10_of_the_hop's_rate_per_s": {"100 °C": {"r²SCAN": -23.3, "PBEsol": -24.8, "RPBE": -18.3, "spread": 6.5}, "400 °C": {"r²SCAN": -6.9, "PBEsol": -7.8, "RPBE": -4.2, "spread": 3.6}}, "in_r²SCAN": {"start's_distance_from_the_void_Å": 1.9, "at_the_start": {"neighbours": {"N": {"count": 5, "shortest_Å": 2.42, "mean_Å": 2.67}, "Ru": {"count": 4, "shortest_Å": 3.24, "mean_Å": 3.51}, "Ta": {"count": 13, "shortest_Å": 3.08, "mean_Å": 3.58}}, "charge_e": 0.69, "volume_Å³": 14.8, "moment_μB": 0.0, "atoms_near": "N -2.28 0.37 0.70; N 0.45 -2.57 -0.46; N -0.60 -0.99 -2.39; N 2.36 -0.14 1.26; N 0.04 -0.21 2.95; Ta 1.39 -1.76 -2.11; Ta -1.91 2.22 1.25; Ta 3.16 0.20 -0.61; N 0.13 2.70 1.78; Ru 1.53 2.45 -1.48; Ta 2.13 1.97 1.52; Ta -1.99 -0.49 2.57; Ta 2.20 -2.31 0.91; Ru -1.45 -2.68 -1.44"}, "host_atoms_displaced_over_1_Å_at_the_start": {"N": 2, "Ru": 3, "Ta": 1}, "rise_in_the_cell's_pressure_on_insertion_GPa": 5.08, "estimated_change_at_a_relaxed_volume_eV": {"solution_energy": -0.49, "barrier": -0.81}, "at_the_top": {"neighbours": {"N": {"count": 5, "shortest_Å": 2.6, "mean_Å": 2.72}, "Ru": {"count": 1, "shortest_Å": 2.92, "mean_Å": 2.92}, "Ta": {"count": 11, "shortest_Å": 2.88, "mean_Å": 3.52}}, "charge_e": 0.69, "volume_Å³": 15.4, "moment_μB": 0.0}, "moving_most_across_the_top": "Ru, 5.4 Å from the guest", "at_the_end": {"neighbours": {"N": {"count": 5, "shortest_Å": 2.62, "mean_Å": 2.75}, "Ru": {"count": 2, "shortest_Å": 2.88, "mean_Å": 3.35}, "Ta": {"count": 11, "shortest_Å": 2.89, "mean_Å": 3.56}}, "charge_e": 0.7, "volume_Å³": 15.5, "moment_μB": 0.0}, "jump_Å": 2.14, "neighbours_left_behind": 12, "other_atoms_that_moved_over_1_Å": ["Ta 2.5", "Ru 2.5", "Ru 1.0"], "band": [[0.0, 0.0], [0.0, 0.07], [0.1, 0.79], [0.2, 2.25], [0.3, 2.56], [0.6, 2.21], [1.7, 2.41], [2.1, 2.53], [2.2, 2.64], [2.2, 2.47], [2.1, 2.12]], "moved_with_spin": false, "rise_in_the_cell's_pressure_from_start_to_top_GPa": 3.15}, "notes_on_the_results": {"doubts": ["The motion across the top is chiefly that of other atoms, so the barrier of the hopping atom's own step may differ."]}}, {"cell": 1, "took_the_site_of_a_host_atom": "Ta", "no_barrier": "The search confirmed no path to another well. That sets no bound on its barrier.", "solution_energy_eV": {"r²SCAN": 3.23, "PBEsol": 3.19}, "host_settled_in_another_run_by_eV": {"r²SCAN": 0.14}, "in_r²SCAN": {"start's_distance_from_the_void_Å": 2.3, "at_the_start": {"neighbours": {"N": {"count": 4, "shortest_Å": 2.52, "mean_Å": 2.74}, "Ru": {"count": 6, "shortest_Å": 2.72, "mean_Å": 3.13}, "Ta": {"count": 8, "shortest_Å": 2.92, "mean_Å": 3.32}}, "charge_e": 0.61, "volume_Å³": 13.8, "moment_μB": 0.0}, "host_atoms_displaced_over_1_Å_at_the_start": {"N": 1, "Ta": 1}, "rise_in_the_cell's_pressure_on_insertion_GPa": 5.65, "estimated_change_at_a_relaxed_volume_eV": {"solution_energy": -0.56}}}, {"cell": 2, "solution_energy_eV": {"r²SCAN": 0.46, "PBEsol": 0.33, "RPBE": 1.05}, "barrier_eV": {"r²SCAN": 3.34, "PBEsol": 3.03, "RPBE": 2.7}, "top_over_the_element_eV": {"r²SCAN": 3.8, "PBEsol": 3.36, "RPBE": 3.75}, "end_over_start_eV": {"r²SCAN": 2.8, "PBEsol": 2.49, "RPBE": 2.23}, "log10_of_the_hop's_rate_per_s": {"100 °C": {"r²SCAN": -32.2, "PBEsol": -28.1, "RPBE": -23.6, "spread": 8.6}, "400 °C": {"r²SCAN": -11.9, "PBEsol": -9.6, "RPBE": -7.1, "spread": 4.8}}, "in_r²SCAN": {"start's_distance_from_the_void_Å": 0.4, "at_the_start": {"neighbours": {"N": {"count": 7, "shortest_Å": 2.52, "mean_Å": 2.75}, "Ru": {"count": 2, "shortest_Å": 3.88, "mean_Å": 3.88}, "Ta": {"count": 12, "shortest_Å": 2.94, "mean_Å": 3.47}}, "charge_e": 0.7, "volume_Å³": 14.8, "moment_μB": 0.0}, "host_atoms_displaced_over_1_Å_at_the_start": {}, "rise_in_the_cell's_pressure_on_insertion_GPa": 1.19, "estimated_change_at_a_relaxed_volume_eV": {"solution_energy": -0.03, "barrier": -0.26}, "at_the_top": {"neighbours": {"N": {"count": 7, "shortest_Å": 2.37, "mean_Å": 2.71}, "Ta": {"count": 8, "shortest_Å": 2.73, "mean_Å": 3.2}}, "charge_e": 0.69, "volume_Å³": 14.6, "moment_μB": 0.0, "atoms_near": "N 1.33 1.82 0.71; N -1.23 -2.18 0.27; N -1.33 -0.75 -2.09; N 1.57 -2.00 -0.89; Ta 0.73 0.76 2.52; Ta -0.41 1.06 -2.50; N 1.60 0.92 -2.15; N -0.93 2.49 -1.20; Ta -0.26 -2.63 -1.39; N -1.48 0.58 2.62; Ta -1.54 -1.64 2.17; Ta -2.92 -1.27 -0.61; N 0.20 -1.13 3.09; Ta 1.52 2.93 -1.01; N -3.24 -0.69 1.24; Ta 2.92 -0.84 -1.91"}, "moving_most_across_the_top": "the guest", "at_the_end": {"neighbours": {"N": {"count": 7, "shortest_Å": 2.32, "mean_Å": 2.64}, "Ru": {"count": 1, "shortest_Å": 3.62, "mean_Å": 3.62}, "Ta": {"count": 10, "shortest_Å": 2.61, "mean_Å": 3.35}}, "charge_e": 0.67, "volume_Å³": 13.8, "moment_μB": 0.0}, "jump_Å": 5.01, "neighbours_left_behind": 18, "other_atoms_that_moved_over_1_Å": ["N 1.7", "Ta 1.0"], "band": [[0.0, 0.0], [0.2, 0.29], [0.3, 1.12], [0.3, 2.13], [0.3, 1.63], [0.5, 1.73], [1.3, 2.02], [2.5, 2.85], [3.5, 3.4], [4.3, 3.24], [5.0, 2.88]], "moved_with_spin": false, "rise_in_the_cell's_pressure_from_start_to_top_GPa": 2.59}}, {"cell": 2, "barrier_eV": {"PBEsol": 0.57, "RPBE": 0.42}, "end_over_start_eV": {"PBEsol": -2.53, "RPBE": -2.36}, "log10_of_the_hop's_rate_per_s": {"100 °C": {"r²SCAN": 4.3, "PBEsol": 5.2, "RPBE": 7.2, "spread": 2.9}, "400 °C": {"r²SCAN": 8.4, "PBEsol": 8.9, "RPBE": 10.0, "spread": 1.6}}, "in_r²SCAN": {"start's_distance_from_the_void_Å": 0.5, "at_the_start": {"neighbours": {"N": {"count": 7, "shortest_Å": 2.37, "mean_Å": 2.64}, "Ru": {"count": 1, "shortest_Å": 3.53, "mean_Å": 3.53}, "Ta": {"count": 10, "shortest_Å": 2.66, "mean_Å": 3.26}}, "charge_e": 0.65, "volume_Å³": 13.3, "moment_μB": 0.0}, "host_atoms_displaced_over_1_Å_at_the_start": {"N": 1}, "rise_in_the_cell's_pressure_on_insertion_GPa": 2.87, "estimated_change_at_a_relaxed_volume_eV": {"solution_energy": -0.17, "barrier": -0.12}, "at_the_top": {"neighbours": {"N": {"count": 7, "shortest_Å": 2.37, "mean_Å": 2.71}, "Ta": {"count": 8, "shortest_Å": 2.73, "mean_Å": 3.2}}, "charge_e": 0.69, "volume_Å³": 14.6, "moment_μB": 0.0, "atoms_near": "N 1.34 1.82 0.70; N -1.23 -2.18 0.27; N -1.33 -0.75 -2.09; N 1.57 -2.00 -0.90; Ta 0.73 0.76 2.52; Ta -0.40 1.06 -2.50; N 1.60 0.92 -2.15; N -0.93 2.49 -1.20; Ta -0.26 -2.63 -1.39; N -1.48 0.58 2.62; Ta -1.54 -1.64 2.17; Ta -2.92 -1.27 -0.61; N 0.20 -1.14 3.09; Ta 1.52 2.93 -1.01; N -3.24 -0.69 1.24; Ta 2.92 -0.84 -1.92"}, "moving_most_across_the_top": "the guest", "at_the_end": {"neighbours": {"N": {"count": 7, "shortest_Å": 2.5, "mean_Å": 2.75}, "Ru": {"count": 2, "shortest_Å": 3.84, "mean_Å": 3.85}, "Ta": {"count": 12, "shortest_Å": 2.95, "mean_Å": 3.47}}, "charge_e": 0.7, "volume_Å³": 14.7, "moment_μB": 0.0}, "jump_Å": 5.19, "neighbours_left_behind": 15, "other_atoms_that_moved_over_1_Å": ["N 1.7"], "band": [[0.0, 0.0], [0.2, 0.42], [0.9, 0.52], [2.0], [3.2, -0.17], [4.5, -0.8], [5.0, -0.98], [5.0, -0.48], [5.0, -1.44], [5.0, -2.36], [5.2, -2.61]], "other_bands'_tops_eV": ["0.78", "0.78", "3.56 (unfinished)"], "moved_with_spin": false, "rise_in_the_cell's_pressure_from_start_to_top_GPa": 0.91}}, {"cell": 3, "solution_energy_eV": {"r²SCAN": 1.84, "PBEsol": 2.13, "RPBE": 2.37}, "barrier_eV": {"r²SCAN": 3.11, "PBEsol": 2.94, "RPBE": 2.82}, "top_over_the_element_eV": {"r²SCAN": 4.95, "PBEsol": 5.08, "RPBE": 5.18}, "end_over_start_eV": {"r²SCAN": 2.52, "PBEsol": 2.62, "RPBE": 2.19}, "log10_of_the_hop's_rate_per_s": {"100 °C": {"r²SCAN": -29.1, "PBEsol": -26.9, "RPBE": -25.2, "spread": 3.9}, "400 °C": {"r²SCAN": -10.1, "PBEsol": -8.9, "RPBE": -7.9, "spread": 2.2}}, "in_r²SCAN": {"start's_distance_from_the_void_Å": 1.4, "at_the_start": {"neighbours": {"N": {"count": 7, "shortest_Å": 2.59, "mean_Å": 2.66}, "Ru": {"count": 2, "shortest_Å": 3.26, "mean_Å": 3.33}, "Ta": {"count": 10, "shortest_Å": 2.97, "mean_Å": 3.32}}, "charge_e": 0.67, "volume_Å³": 13.6, "moment_μB": 0.0}, "host_atoms_displaced_over_1_Å_at_the_start": {"N": 2, "Ru": 1, "Ta": 2}, "rise_in_the_cell's_pressure_on_insertion_GPa": 4.04, "estimated_change_at_a_relaxed_volume_eV": {"solution_energy": -0.31, "barrier": -0.19}, "at_the_top": {"neighbours": {"N": {"count": 5, "shortest_Å": 2.42, "mean_Å": 2.48}, "Ru": {"count": 2, "shortest_Å": 3.17, "mean_Å": 3.54}, "Ta": {"count": 9, "shortest_Å": 2.69, "mean_Å": 3.32}}, "charge_e": 0.64, "volume_Å³": 13.6, "moment_μB": 0.0, "atoms_near": "N -2.30 -0.09 0.76; N -0.29 -2.38 -0.37; N 0.38 1.61 1.84; N 2.40 -0.54 0.39; N 1.12 0.77 -2.18; Ta 2.09 1.50 0.77; Ta -2.11 -1.48 -0.94; Ta -1.66 1.54 2.01; Ta -0.54 2.10 -2.14; Ta 1.78 -2.55 -0.17; Ru -0.56 -0.45 -3.09; N -1.69 2.82 -0.68; Ta 2.89 -0.15 -1.72"}, "moving_most_across_the_top": "Ta, 2.7 Å from the guest", "at_the_end": {"neighbours": {"N": {"count": 6, "shortest_Å": 2.4, "mean_Å": 2.63}, "Ru": {"count": 3, "shortest_Å": 2.97, "mean_Å": 3.49}, "Ta": {"count": 8, "shortest_Å": 2.82, "mean_Å": 3.33}}, "charge_e": 0.68, "volume_Å³": 14.0, "moment_μB": 0.0}, "jump_Å": 2.39, "neighbours_left_behind": 10, "other_atoms_that_moved_over_1_Å": ["N 1.3", "Ta 1.3", "Ta 1.1"], "band": [[0.0, 0.0], [0.1, 0.19], [0.1, 0.11], [0.5, 0.87], [1.4, 2.54], [1.9, 3.05], [2.1, 2.87], [2.2, 2.76], [2.4, 2.7], [2.4, 2.69], [2.4, 2.55]], "moved_with_spin": false, "rise_in_the_cell's_pressure_from_start_to_top_GPa": 1.06}}, {"cell": 3, "solution_energy_eV": {"r²SCAN": 4.0, "PBEsol": 4.04, "RPBE": 4.33}, "end_over_start_eV": {"PBEsol": 1.73, "RPBE": 1.63}, "log10_of_the_hop's_rate_per_s": {"100 °C": {"r²SCAN": -24.1, "PBEsol": -27.4, "RPBE": -22.3, "spread": 5.1}, "400 °C": {"r²SCAN": -7.4, "PBEsol": -9.2, "RPBE": -6.4, "spread": 2.8}}, "in_r²SCAN": {"start's_distance_from_the_void_Å": 1.6, "at_the_start": {"neighbours": {"N": {"count": 5, "shortest_Å": 2.41, "mean_Å": 2.9}, "Ru": {"count": 4, "shortest_Å": 2.49, "mean_Å": 3.03}, "Ta": {"count": 11, "shortest_Å": 2.93, "mean_Å": 3.44}}, "charge_e": 0.57, "volume_Å³": 13.8, "moment_μB": 0.0}, "host_atoms_displaced_over_1_Å_at_the_start": {"Ru": 3, "Ta": 1}, "rise_in_the_cell's_pressure_on_insertion_GPa": 4.4, "estimated_change_at_a_relaxed_volume_eV": {"solution_energy": -0.37, "barrier": -0.34}, "at_the_top": {"neighbours": {"N": {"count": 2, "shortest_Å": 2.49, "mean_Å": 2.52}, "Ru": {"count": 5, "shortest_Å": 2.64, "mean_Å": 3.09}, "Ta": {"count": 11, "shortest_Å": 3.05, "mean_Å": 3.66}}, "charge_e": 0.61, "volume_Å³": 14.5, "moment_μB": 0.0, "cell's_moment_μB": 0.2, "atoms_near": "N -0.39 -2.46 0.13; N -2.48 -0.10 -0.58; Ru 0.09 1.09 2.41; Ru 2.59 -1.16 -0.44; Ru 2.02 0.88 -1.90; Ta 0.07 2.62 -1.54; Ta -2.25 -2.08 -0.36; N -0.90 -0.90 -3.00; Ru 1.74 -1.00 2.59; Ta 1.09 -1.36 -2.91; Ta -1.13 -1.12 3.04; Ta -2.90 1.88 -0.15; N 3.43 0.94 -0.45; N -2.53 -1.96 1.64"}, "moving_most_across_the_top": "Ta, 3.5 Å from the guest", "at_the_end": {"neighbours": {"N": {"count": 3, "shortest_Å": 2.35, "mean_Å": 2.5}, "Ru": {"count": 5, "shortest_Å": 2.61, "mean_Å": 3.01}, "Ta": {"count": 9, "shortest_Å": 2.87, "mean_Å": 3.4}}, "charge_e": 0.58, "volume_Å³": 13.0, "moment_μB": 0.0}, "jump_Å": 3.38, "neighbours_left_behind": 14, "other_atoms_that_moved_over_1_Å": ["Ta 2.6", "Ta 2.3", "Ru 1.3", "Ru 1.1", "Ru 1.1"], "band": [[0.0, 0.0], [0.5, 0.64], [0.9, 2.04], [1.5, 2.03], [1.8, 1.89], [2.3, 2.04], [2.6, 2.37], [2.8, 2.68], [3.1, 1.92], [3.1, 1.62], [3.4, 1.74]], "band's_warnings": ["neb_end_point"], "moved_with_spin": false, "rise_in_the_cell's_pressure_from_start_to_top_GPa": 1.67}}], "run_times": ["a search for paths on the learned potential PET-MAD-S 1.6 (109 atoms): 6,815 s on 16 vCPUs (AMD EPYC).", "r²SCAN relaxations and elastic bands in our DFT code, for a guest in a void, 10 runs (109 atoms): 14 to 118 s each on one H100.", "searches for saddles and their ends with a learned potential, and not DFT, 7 runs (109 atoms): 10 to 86 s each on one shared H100.", "a search for paths on the learned potential PET-MAD-S 1.6, 3 runs (109 atoms): 709 to 2,040 s each on 4 vCPUs (AMD EPYC, Intel Xeon).", "searches for lower electronic states, and single points in r²SCAN, PBEsol and RPBE, in our DFT code, 7 runs (108 to 109 atoms): 48 to 156 s each on one H100.", "r²SCAN relaxation of an element's crystal in our DFT code (1 atoms): 8 s on 8 vCPUs (AMD EPYC).", "PBEsol relaxation of an element's crystal in our DFT code (1 atoms): 7 s on 8 vCPUs (AMD EPYC).", "RPBE relaxation of an element's crystal in our DFT code (1 atoms): 8 s on 8 vCPUs (AMD EPYC).", "searches for lower electronic states, and single points in r²SCAN, PBEsol and RPBE, in our DFT code, 2 runs (108 atoms): 45 to 55 s each on one H200."]}